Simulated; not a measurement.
{"formula": "Sc5Pb3", "space_group": "P6_3/mcm", "property": "relaxed structure and ground state", "method": {"name": "r²SCAN+D3", "program": "dft", "in_general": "The crystal is relaxed with density functional theory in a plane-wave PAW code, using r²SCAN+D3, with spin. That is r²SCAN, a meta-GGA functional, with the D3(BJ) correction for dispersion forces. DFT starts from a learned potential's guess (PET-MAD or PET-OMat) where that lies near the starting structure, and from the starting structure too where the guess goes far. A few collinear magnetic orders are tried wherever a moment survives, and the relaxation keeps the starting symmetry unless such an order lowers it. All this is at 0 K, for perfectly ordered crystals, without zero-point energy, spin–orbit coupling or a Hubbard U. D3 adds an attraction between pairs of atoms, whose strength goes by their elements and their numbers of neighbours. It is used with Becke–Johnson damping and without its three-body term. D4 has one, but its pair terms differ too, since they depend on charges and have other fitted numbers. In the binding between layers, chains or molecules, that difference outweighed the triples in about half of 38 crystals that we compared. For some elements the pairs' strength can change abruptly with the number of neighbours, which put steps of up to 75 meV per atom in the energies of their measured crystals as we scaled the cells. Such steps turned up with Cr, Mn, Fe, Co, Ni, Ge, Mo, Tc, Ru, Pd, In, Sn, W, Re, Tl and Pb, though seldom with some of them."}, "notes": ["The dispersion term of r²SCAN+D3 can change abruptly with an atom's number of neighbours. As we scaled measured crystals' cells, this put steps of up to 6 meV per atom in the energies of some with Pb. We didn't check this crystal or its elements' references for such a step. One could make its cell and energy wrong."], "structure": {"cell": {"a": 8.462, "c": 6.136}, "sites": [["Sc", "4d", "1/3", "2/3", 0], ["Sc", "6g", 0.2355, 0, 0.25], ["Pb", "6g", 0.607, 0, 0.25]], "relaxed_in": "r²SCAN+D3", "starting_structure": "a measured one from the Crystallography Open Database", "before_relaxation": {"space_group": "P6_3/mcm", "cell": {"a": 8.467, "c": 6.158}, "sites": [["Sc", "4d", "1/3", "2/3", 0], ["Sc", "6g", 0.24, 0, 0.25], ["Pb", "6g", 0.606, 0, 0.25]]}}, "values": {"volume_Å3_per_atom": 23.78, "density_g_per_cm3": 7.39, "formation_energy_eV_per_atom": -0.618, "band_gap_eV": 0.0, "magnetic_order": "ferromagnetic", "net_spin_moment_μB_per_formula_unit": 0.38, "largest_atomic_spin_moment_μB": 0.06}, "measured": ["Measured at an unlisted temperature: a = 8.467 Å and c = 6.158 Å (Jeitschko and Parthé, Acta Crystallographica 19, 275, 1965; COD 2310215). The relaxed volume is 0.5% smaller. In the measured cell, the relaxed fractional coordinates put every atom within 0.04 Å of its measured place."], "notes_on_the_results": {"notes": ["Relaxed Sc₅Pb₃: space group P6_3/mcm, 16 atoms in the primitive cell, 23.78 Å³ per atom, 7.39 g/cm³", "Neighbours: Sc1 has 6 Pb at 3.02 Å and 8 Sc (2 at 3.07 and 6 at 3.65 Å). Sc2 has 5 Pb (2 at 2.90, 1 at 3.14 and 2 at 3.34 Å) and 10 Sc (2 at 3.45, 4 at 3.65 and 4 at 3.66 Å). Pb has 9 Sc at 2.90 to 3.34 Å and 2 Pb at 3.56 Å.", "Formation energy: −0.618 eV per atom, from hcp Sc (space group P6_3/mmc, ferromagnetic in r²SCAN+D3, unlike the real metal; the moments lower it by about 40 meV per atom) and fcc Pb (space group Fm-3m).", "Magnetism: undecided, since the lowest states are too close to rank with confidence. One has no moments, and the results here are for another, which is ferromagnetic, with a net moment of 0.38 μB per formula unit (μ₀M = 0.023 T). The moments within atomic spheres, whose radii are about 0.4 of each atom's shortest bond and so grow with it, are Sc1 0.06, Sc2 0.05 μB. DFT often gives a metal weak moments that the real one lacks, so these may not be real.", "No state is clearly lower than this one, of those found from eight collinear starts. On the structure relaxed from parallel spins, rougher runs with fewer k-points give the states these energies in meV per Sc: parallel, −0.4; no moments, 0. With the full k-points, and relaxed only where that promised a gain, the best other state lies 0.2 meV per Sc higher. One rougher run, whose opposed spins are slight within the atomic spheres, ended 0.1 meV per Sc above parallel spins, and isn't counted among the other states.", "Band gap (r²SCAN+D3): none, so it is a metal. The density of states at the Fermi level, averaged over about 0.1 eV, is 0.58 per eV per atom. Its spin polarisation is 4%, in favour of the majority spin."]}, "run_times": {"this_calculation": ["The learned potential PET-MAD, first guess at the structure, which DFT may not use (16 atoms): 13 s on 4 vCPUs (AMD EPYC).", "r²SCAN+D3 single point, 4 runs (16 atoms): from 11 s (150 k-points, light settings) to 24 s (36 k-points, spin-polarised) on 4 vCPUs (AMD EPYC), summing to 68 s.", "r²SCAN+D3 single point, 8 runs (spin-polarised): from 6 s (16 atoms, 150 k-points, light settings) to 71 s (32 atoms, 108 k-points, light settings) on 16 vCPUs, summing to 3.0 min.", "r²SCAN+D3 relaxation (16 atoms, 150 k-points, 5 steps): 9 s on 16 vCPUs (AMD EPYC).", "r²SCAN+D3 single point (16 atoms, 150 k-points, spin-polarised, light settings): 37 s on 16 vCPUs (AMD EPYC).", "r²SCAN+D3 single point with band energies (16 atoms, 288 k-points, bands at 78 k-points, spin-polarised): 87 s on 16 vCPUs (Intel Xeon).", "s-dftd3, D3 dispersion energies at several volumes (16 atoms): 1 s on 4 vCPUs (AMD EPYC).", "Together these used 89 vCPU-minutes."]}}